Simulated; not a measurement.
{"formula": "Be3Al2Si6O18", "space_group": "P6/mcc", "property": "the electronic permittivity and Born charges in a chosen functional, on the same structure", "method": {"name": "the electrons' response, starting from the crystal as relaxed in r²SCAN", "program": "our DFT code", "settings": {"functional": "pbesol"}, "run_in": "PBEsol", "as_run": ["Our DFT code calculated the response to a field by perturbation theory in PBEsol, on the structure from r²SCAN."], "by_quantity": ["birefringence: PBEsol, on the structure from r²SCAN, of the electrons alone, at long wavelengths; in size", "electronic permittivity: PBEsol, on the structure from r²SCAN", "refractive index: PBEsol, on the structure from r²SCAN, of the electrons alone, at long wavelengths"], "in_general": "Perturbation theory in the chosen functional, with no U, gives the electrons' response to a uniform field, with local fields and exchange and correlation. The structure and magnetic order stay the ground state's, so a difference between functionals is the electrons' alone. Against about 20 crystals' measurements, the mean permittivity in PBEsol was typically 10% high, in r²SCAN 4% high and in HSE06 2% off, more at narrow gaps. Our DFT code, or in a repeat VASP, gives the permittivity and the Born charges, and our own scripts impose the crystal's symmetry and the charges' sum rule, and take square roots for the indices."}, "notes": ["Our DFT code calculated the response to a field by perturbation theory in PBEsol, on the structure from r²SCAN."], "structure": {"cell": {"a": 9.215, "c": 9.212}, "sites": [["Be", "6f", 0.5, 0, 0.25], ["Al", "4c", "1/3", "2/3", 0.25], ["Si", "12l", 0.1157, 0.3881, 0], ["O", "12l", 0.0738, 0.7633, 0], ["O", "24m", 0.1453, 0.4991, 0.1454]], "relaxed_in": "r²SCAN", "starting_structure": "a measured one from the Crystallography Open Database"}, "values": {"electronic_permittivity_in_PBEsol": 2.55, "refractive_index_in_PBEsol": 1.596, "birefringence_in_PBEsol": 0.003}, "notes_on_the_results": {"notes": ["Electronic permittivity ε∞, with the ions held: 2.55 in the plane of a and b and 2.54 along c, with a mean of 2.55. Well below the gap and above the vibrations, the mean gives a refractive index of 1.596, and the birefringence is 0.003, with the lower index for a field along c.", "Born charges in e, as means over directions: Be +1.87 (principal values +1.26, +2.14 and +2.22), Al +3.02, Si +3.36 (principal values +3.01, +3.09 and +3.98), O1 −1.78 (principal values −3.28, −1.03 and −1.03), O2 −1.76 (principal values −2.40, −1.81 and −1.07)."]}, "run_times": {"this_calculation": ["Our DFT code, PBEsol single point (58 atoms, 3×3×3 k-mesh): 9 s on 4 vCPUs (AMD EPYC).", "Our DFT code, PBEsol DFPT permittivity and Born charges with their ground state (58 atoms, 3×3×3 k-mesh): 77 s on 16 vCPUs (AMD EPYC).", "Together these used 21 vCPU-minutes."]}}